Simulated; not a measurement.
{"formula": "CaLaNi2", "space_group": "R3m", "property": "plasma frequency and Fermi velocity", "method": {"name": "r²SCAN+rVV10", "program": "The DFT code and BoltzTraP2 26.3.1", "known_error": "In our tests on 28 metals, its plasma frequencies missed the measured ones by 13% in the median and were mostly too high, most of all in the magnets Fe and FeSn, at 1.7 and 2.6 times the measured."}, "notes": ["BoltzTraP2 interpolated the bands from 765 irreducible k-points. The sums over the Fermi surface are at 300 K, without spin–orbit coupling. The plasma frequency is Drude's, unscreened. All electrons are taken to have one mean free path λ, which isn't calculated. Correlations that make electrons heavier are left out.", "These are the figures of the magnetic order that is given, and can change much with that order."], "caution": "The crystal's structure or ground state is in some doubt; see the notes after the results.", "values": {"plasma_frequency_eV": 1.82, "rms_fermi_velocity_1e5_m_per_s": 2.22, "resistivity_times_mean_free_path_1e-16_ohm_m2": 39.9, "lowest_plasma_frequency_eV": 1.64, "highest_plasma_frequency_eV": 1.9, "resistivity_times_mean_free_path_along_best_axis_1e-16_ohm_m2": 34.5, "resistivity_times_mean_free_path_along_worst_axis_1e-16_ohm_m2": 58.1}, "structure": {"cell": {"a": 4.02, "c": 21.849}, "sites": [["Ca", "3a", 0, 0, 0], ["La", "3a", 0, 0, 0.1699], ["Ni", "3a", 0, 0, 0.4218], ["Ni", "3a", 0, 0, 0.7554]], "relaxed_in": "r²SCAN+rVV10", "starting_structure": "a calculated one from the Alexandria database"}, "ground_state": {"method": "r²SCAN+rVV10", "program": "dft", "energy_above_hull_meV_per_atom": 53, "magnetic_order": "antiferromagnetic", "kind_of_order_is_decided_in_this_method": false}, "notes_on_the_results": {"notes": ["The plasma frequency is 1.90 eV in the ab plane and 1.64 along c, with a root mean square of 1.82. On their own k-mesh, these sums have 0.65 states per eV and atom at the Fermi level.", "The resistivity times λ is 34.5 × 10⁻¹⁶ Ω m² in the ab plane and 58.1 along c, with a harmonic mean of 39.9.", "The remaining notes are on the crystal's structure and ground state.", "The magnetic order is undecided, since the lowest states are too close to rank with confidence. DFT often gives a metal weak moments that the real one lacks, so this one's may not be real."]}, "run_times": {"this_property": ["r²SCAN+rVV10 single point with band energies, 8 runs (8 atoms, 1,323 k-points, spin-polarised): from 64 s (bands at 111 k-points) to 3.1 min (bands at 382 k-points) on 16 vCPUs, summing to 16 min.", "BoltzTraP2, band interpolation and Boltzmann transport, 4 runs (8 atoms): from 4 s (12 bands, 111 irreducible k-points) to 7 s (12 bands, 765 irreducible k-points) on 4 vCPUs, summing to 20 s.", "Together these used 4.4 vCPU-hours."]}}